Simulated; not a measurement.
{"formula": "Ti6NbZn", "space_group": "P4/mmm", "property": "a calculation that gave no result", "of": {"calculation": "magnetocrystalline anisotropy", "settings": {"functional": "r2SCAN", "self-consistent": false}}, "method": {"name": "magnetocrystalline anisotropy, for the crystal as relaxed in r²SCAN", "program": "dft"}, "notes": ["The remaining notes are on the crystal's structure and ground state.", "r²SCAN can give a metal moments that are too large, or that the real one lacks, and can choose the wrong order."], "structure": {"cell": {"a": 4.043, "c": 8.297}, "sites": [["Ti", "1a", 0, 0, 0], ["Ti", "1b", 0, 0, 0.5], ["Ti", "4i", 0, 0.5, 0.254], ["Nb", "1c", 0.5, 0.5, 0], ["Zn", "1d", 0.5, 0.5, 0.5]], "relaxed_in": "r²SCAN", "starting_structure": "a calculated one from the Alexandria database"}, "ground_state": {"method": "r²SCAN", "program": "dft", "energy_above_hull_meV_per_atom": 69, "magnetic_order": "antiferromagnetic"}, "notes_on_the_results": {"notes": ["The anisotropy is not settled, since the spins' response to spin–orbit coupling comes out unstable. An unstable response may be the method's fault, or the calculated collinear order may be no minimum."]}, "run_times": {"this_calculation": ["r²SCAN single point with force-theorem magnetic anisotropy, stopped by an error, 3 runs (16 atoms, 245 k-points, spin-polarised): 99 s to 5.6 min each on 16 vCPUs (Intel Xeon), summing to 9.7 min."]}}